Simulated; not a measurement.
{"formula": "BaMnO2At", "space_group": "Cmcm", "property": "band gap", "method": {"name": "HSE06, without phonons or spin–orbit coupling, but for the values that name the coupling", "program": "dft", "known_error": "In our tests on 44 magnetic insulators of 3d metals, HSE06 missed the measured gap, mostly an edge of absorption, by 0.7 eV on average, and was usually too wide."}, "notes": ["Excitations within a partly filled d shell can absorb light far below this gap.", "That is with the moments along c, and is only an estimate, since a magnet's band edges may be other states in the two methods.", "The remaining notes are on the crystal's structure and ground state.", "Nearly all the compounds of At from which the hull is built are copies of like elements' compounds, so a missing competing phase is likelier than usual.", "Spin–orbit coupling, left out unless a result names it, is strong in At. In our r²SCAN tests it raised four astatides' formation energies by 0.2 eV per At atom, lowered KAtF₄'s by as much, and narrowed the astatides' gaps by up to 0.9 eV.", "r²SCAN+U+rVV10 can choose the wrong magnetic order, or give one to a crystal that really has none."], "values": {"band_gap_eV": 3.22, "gap_type": "direct", "valence_top_at": "Γ", "conduction_bottom_at": "Γ", "least_direct_gap_eV": 3.22, "band_gap_with_spin_orbit_eV": 2.45, "sizes_of_the_largest_moments_within_atomic_spheres_μB": {"Mn": 3.25}}, "structure": {"cell": {"a": 6.17, "b": 14.222, "c": 5.572}, "sites": [["Ba", "4c", 0, 0.1028, 0.25], ["Mn", "4c", 0, 0.495, 0.25], ["O", "8e", 0.2911, 0, 0], ["At", "4c", 0, 0.7355, 0.25]], "relaxed_in": "r²SCAN+U+rVV10 (U = 1.7 eV on Mn)", "starting_structure": "a guess, made by putting other elements into another crystal's structure, with its cell estimated from like compounds, by learned potentials and a fit to DFT's volumes"}, "ground_state": {"method": "r²SCAN+U+rVV10", "program": "dft", "energy_above_hull_meV_per_atom": 6, "band_gap_eV": 2.3, "band_gap_with_spin_orbit_eV": 1.53, "magnetic_order": "antiferromagnetic"}, "notes_on_the_results": {"notes": ["The gap with spin–orbit coupling is HSE06's, less the 0.77 eV that the coupling takes from the gap in r²SCAN+U+rVV10 on this structure."]}, "run_times": {"this_property": ["HSE06 single point with band energies (10 atoms, 36 k-points, bands at 6 k-points, spin-polarised): 82 s on 16 vCPUs (Intel Xeon)."]}}